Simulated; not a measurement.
{"formula": "KNb13O33", "space_group": "C2/m", "property": "orbital make-up of the electronic states", "method": {"name": "r²SCAN, with Löwdin's projections of the states", "program": "our DFT code", "known_error": "In our tests on 61 crystals, our DFT code and VASP agreed within 0.05 eV on a centre and 1 point on a share nine times in ten, but another choice of orbitals often changes a share by 10 to 60% of itself, and typically moves a centre by 0.1 eV, or by 0.3 for an early metal's d and 0.7 for a metal's p."}, "notes": ["Our DFT code projects the states on free atoms' orbitals, made orthogonal by Löwdin's method, and our own script averages over energy, so counts and shares are approximate.", "A shell's centre is the mean energy of the middle 80% of its filled states, over all its element's atoms, and its marks are the means around their 10% and 90% points. Its count includes its share of the bonds, so a formally empty shell has one too.", "What a shell has below the lowest energy that is counted, as in the 2s bands of N, O and F, is left out, so its count can be short.", "Energies are from the valence-band top, and states are counted down to −12 eV, or −17 for K 3p. A shell may have gaps between its marks, so its centre is a mean and needn't be a level. Weight in a distant band can pull a mark far out, and the centre too.", "The shares of the highest filled and the lowest empty state are means over any states that are degenerate with them. Those within 0.3 eV can differ, since a flatter band nearby can outweigh that state.", "The rest of the states lies in shells that aren't named, such as most elements' outer s, or in no orbital, as between the atoms. Most metals' empty p shells aren't projected on, so their neighbours' counts and shares take in part of that weight.", "The remaining notes are on the crystal's structure and ground state.", "The gap in r²SCAN is typically 20 to 30% too narrow, by our tests."], "values": {"filled_shells": {"K 3p": {"electrons_per_atom": 6.0, "centre_eV": -11.72, "lower_mark_eV": -11.8, "upper_mark_eV": -11.6}, "Nb 4d": {"electrons_per_atom": 2.5, "centre_eV": -3.87, "lower_mark_eV": -5.4, "upper_mark_eV": -2.0}, "O 2p": {"electrons_per_atom": 4.8, "centre_eV": -2.59, "lower_mark_eV": -5.0, "upper_mark_eV": -0.8}}, "shares_within_0.3_eV_of_the_valence_band_top_percent": {"O 2p": 98, "Nb 4d": 1, "the rest": 1}, "shares_within_0.3_eV_of_the_conduction_band_bottom_percent": {"Nb 4d": 95, "O 2p": 4, "the rest": 1}, "shares_of_the_highest_filled_state_percent": {"O 2p": 98, "Nb 4d": 1, "the rest": 1}, "shares_of_the_lowest_empty_state_percent": {"Nb 4d": 98, "O 2p": 1}}, "structure": {"cell": {"a": 22.685, "b": 3.823, "c": 15.42, "beta": 90.95}, "sites": [["K", "2a", 0, 0, 0], ["Nb", "2d", 0, 0.5, 0.5], ["Nb", "4i", 0.2078, 0, 0.1278], ["Nb", "4i", 0.276, 0, 0.3618], ["Nb", "4i", 0.3438, 0, 0.5929], ["Nb", "4i", 0.3613, 0, 0.0312], ["Nb", "4i", 0.4112, 0, 0.8208], ["Nb", "4i", 0.4307, 0, 0.2707], ["O", "2c", 0, 0, 0.5], ["O", "4i", 0.0699, 0, 0.7478], ["O", "4i", 0.1118, 0, 0.1668], ["O", "4i", 0.154, 0, 0.9977], ["O", "4i", 0.1804, 0, 0.4016], ["O", "4i", 0.2339, 0, 0.2368], ["O", "4i", 0.2483, 0, 0.6373], ["O", "4i", 0.2768, 0, 0.0689], ["O", "4i", 0.3047, 0, 0.4729], ["O", "4i", 0.3166, 0, 0.8863], ["O", "4i", 0.3477, 0, 0.3049], ["O", "4i", 0.3696, 0, 0.7108], ["O", "4i", 0.4013, 0, 0.1307], ["O", "4i", 0.4176, 0, 0.5472], ["O", "4i", 0.4259, 0, 0.9497], ["O", "4i", 0.4655, 0, 0.3794], ["O", "4i", 0.4869, 0, 0.7902]], "relaxed_in": "r²SCAN", "starting_structure": "a calculated one from the Materials Cloud three-dimensional crystals database, as copied in the data set Massive Atomic Diversity"}, "ground_state": {"method": "r²SCAN", "program": "our DFT code", "energy_above_hull_meV_per_atom": 4, "magnetic_order": "none"}, "notes_on_the_results": {"notes": ["The highest energy at which K 3p holds most of the states is −11.58 eV, and the next band begins 5.75 eV above that."]}, "run_times": {"this_property": ["Our DFT code, r²SCAN single point with density of states (47 atoms, 147 k-points, 900-point k-mesh for the density of states): 6.9 min on 16 vCPUs (AMD EPYC)."]}}